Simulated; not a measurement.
{"formula": "Ca5(BO3)3F", "space_group": "Cm", "property": "lattice thermal conductivity", "of": {"temperature_K": 300}, "method": {"name": "harmonic phonons by finite displacements in r²SCAN", "program": "Our DFT code for the forces and phonopy 4.13 for the interpolation, with our own scripts for the force constants and sums", "known_error": "In our tests of r²SCAN, 11 of 136 crystals with a measured structure had an imaginary mode, and in 7 crystals whose lowest mode was at 20i to 73i cm⁻¹, VASP's lay within 9 cm⁻¹ of it."}, "notes": ["Wavevectors q are in the reciprocal axes of the conventional cell. After ≡ comes the shortest equivalent one.", "The remaining notes are on the crystal's structure and ground state.", "The gap in r²SCAN is typically 20 to 30% too narrow, by our tests."], "values": {"conductivity_W_per_m_K": null}, "structure": {"cell": {"a": 8.122, "b": 16.041, "c": 3.534, "beta": 100.77}, "sites": [["Ca", "2a", 0, 0, 0], ["Ca", "4b", 0.112, 0.3824, 0.2933], ["Ca", "4b", 0.235, 0.1783, 0.6357], ["B", "2a", 0.3542, 0, 0.6758], ["B", "4b", 0.4194, 0.304, 0.0495], ["O", "2a", 0.1822, 0, 0.5869], ["O", "4b", 0.0569, 0.1453, 0.06], ["O", "4b", 0.2639, 0.3272, 0.8476], ["O", "4b", 0.4321, 0.2282, 0.2368], ["O", "4b", 0.4413, 0.0742, 0.7212], ["F", "2a", 0.7952, 0, 0.3928]], "relaxed_in": "r²SCAN", "starting_structure": "a measured one from the Crystallography Open Database"}, "ground_state": {"method": "r²SCAN", "program": "our DFT code", "energy_above_hull_meV_per_atom": 4, "magnetic_order": "none"}, "notes_on_the_results": {"notes": ["No conductivity was calculated, since the Boltzmann equation needs every phonon to be real.", "There are imaginary modes at 2 of the 6 wavevectors that were calculated. The lowest calculated mode is 26i cm⁻¹ at the zone-boundary point q = (1, 0, 0) ≡ (0, 1, 0). It has 50% of its kinetic energy on O and 46% on Ca. O moves furthest. So the crystal would distort at 0 K, unless zero-point motion prevents it. Heat can make such a structure stable, which harmonic phonons can't show. The interpolation between the waves goes down to 53i cm⁻¹, which may be its own error."]}, "run_times": {"this_property": ["Our DFT code, r²SCAN single point (18 atoms, 80 k-points): 31 s on 4 vCPUs (AMD EPYC).", "Our DFT code, r²SCAN single point, 253 runs: from 7 s (18 atoms, 80 k-points) to 24 s (36 atoms, 40 k-points) on 16 vCPUs (AMD EPYC), summing to 64 min.", "Our DFT code, r²SCAN DFPT permittivity and Born charges with their ground state (18 atoms, 48 k-points, further k-points of its own for the field's response): 16 s on 16 vCPUs (AMD EPYC).", "phonopy, phonon spectrum and thermal properties from given force constants (18 atoms): 9 s on 4 vCPUs (AMD EPYC).", "phonopy, phonon density of states from given force constants (18 atoms): 4 s on 4 vCPUs (AMD EPYC).", "Together these used 17 vCPU-hours."]}}